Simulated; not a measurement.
{"formula": "V12Au3Al", "space_group": "Pmmm", "property": "magnetic moments under pressure", "method": {"name": "r²SCAN, from cells of slightly less and more volume with the shape and atoms relaxed, at 0 K", "program": "dft", "known_error": "In our tests of r²SCAN on three strongly magnetic metals, the net moment's fall with pressure was within 12% of the measured one in two of them, but three times too small in YFe₂, and in 29 crystals whose d ln m/d ln V was 1 or more, another meta-GGA found no magnetic order in half, and typically differed by a factor of two in the rest."}, "notes": ["r²SCAN can give V, Cr or Mn moments that are too large, or that the real metal lacks, and may then make it far too soft. In one test, on ten metals in which a third or more of the atoms were of those elements and had at least 1 μB, three bulk moduli were 24 to 43% below the measured ones, and the rest within 18%.", "The values leave out spin–orbit coupling.", "The remaining notes are on the crystal's structure and ground state.", "r²SCAN can give a metal moments that are too large, or that the real one lacks, and can choose the wrong order."], "caution": "The crystal's structure or ground state is in some doubt; see the notes after the results.", "structure": {"cell": {"a": 4.868, "b": 4.86, "c": 9.733}, "sites": [["V", "2i", 0.2495, 0, 0], ["V", "2j", 0.2561, 0, 0.5], ["V", "2r", 0, 0.5, 0.1232], ["V", "2r", 0, 0.5, 0.3743], ["V", "4v", 0.5, 0.2503, 0.2543], ["Au", "1f", 0.5, 0.5, 0], ["Au", "2q", 0, 0, 0.2502], ["Al", "1h", 0.5, 0.5, 0.5]], "relaxed_in": "r²SCAN", "starting_structure": "a calculated one from the Alexandria database"}, "values": {"log_moment_slope_with_log_volume": 4.36, "hydrostatic_bulk_modulus_GPa": 148}, "ground_state": {"method": "r²SCAN", "program": "dft", "energy_above_hull_meV_per_atom": 15, "magnetic_order": "antiferromagnetic"}, "notes_on_the_results": {"notes": ["With 2% less and more volume (steps of 0.02 in ln V), and the shape and atoms relaxed, in the same magnetic order, the pressure changes by +3.11 and −2.80 GPa, which is a bulk modulus of 148 GPa. Each 1% of volume changes a by 0.34%, b by 0.32% and c by 0.34%.", "The integral of the spin density's size, which is 0.96 μB per atom, changes by −8.88% when squeezed and by +8.57% when stretched, so d ln m/d ln V is 4.36.", "The remaining notes are on the crystal's structure and ground state.", "In its magnetic order, a distortion strains the crystal by up to 0.2% and shifts atoms by up to 0.05 Å, which is averaged out in the structure that is given."]}, "run_times": {"this_property": ["r²SCAN relaxation in a fixed cell, 7 runs (16 atoms, 384 k-points, spin-polarised): from 4.1 min (3 steps) to 16 min (5 steps) on 16 vCPUs, summing to 71 min."]}}